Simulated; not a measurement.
{"formula": "K2(OH)Br", "space_group": "P2_1/m", "property": "point defect", "of": {"defect": "F on O's site"}, "method": {"name": "r²SCAN supercell at one k-point, searched from several starting structures in PBEsol, relaxed in VASP, given its energies by single points in our DFT code, corrected for its size, and set against HSE06's band edges", "program": "VASP 6.6.1 for the supercells' structures, with our DFT code for their energies, our DFT code for the band edges and the permittivity, and pydefect 0.10.1 for the correction", "known_error": "Twenty donors' levels were 0.15 eV from measured ones on average, but the seven deeper than 0.1 eV were 0.4 off and the worst 1.4; formation energies were 0.5 eV off for Schottky and Frenkel pairs, nearly all in halides, and a like calculation of neutral oxygen vacancies was 0.8 eV off. All those tests but the oxygen vacancies' had VASP's energies for the supercells, and not our DFT code's. The cells weren't relaxed again in our DFT code, which would usually change the energies only slightly. A capture's relaxation and emission peak are more sensitive to that."}, "notes": ["Charges from +1 to −1 were calculated, in a supercell of 50 atoms whose images lie 10.0 Å apart. There, at one mean-value k-point, away from Γ, VASP relaxed twelve defect structures with PBEsol, and then, with r²SCAN, the best at each charge that the defect held. A relaxation stops, often at its first step in the second functional, once it is predicted to gain under 4 meV more in the first or 8 meV in the second, and that gain is counted. One that runs out of steps may have up to 50 meV left. The size correction (after Kumagai and Oba) uses a static permittivity of 5.4 to 6.2 by axis.", "The remaining notes are on the crystal's structure and ground state.", "The gap in r²SCAN is typically 20 to 30% too narrow, by our tests."], "caution": "Some of these results are doubtful; see the notes after them.", "values": {"host_band_gap_eV": 5.17, "stable_charges": [1, -1], "transition_levels": [{"charges": "+1/-1", "above_valence_band_eV": 3.69, "below_conduction_band_eV": 1.48}], "formation_energy_with_fermi_level_at_valence_band_top_eV": {"+1": -0.75, "0": 3.24, "-1": 6.62}, "formation_energy_with_fermi_level_in_mid_gap_eV": 1.83, "growth_for_these_energies": {"favours_the_defect": "most", "chemical_potentials_from_elements_at_0_K_eV": {"F": -5.86, "O": -3.61}, "in_equilibrium_with": ["H₂ gas at 1000 K and 1 bar", "solid KOH from the Materials Project", "solid KF from the Materials Project"]}, "capture_of_a_carrier": {"charge_before": -1, "captures": "hole", "zero_phonon_line_eV": 3.39, "relaxation_energy_eV": 1.64, "mean_phonon_energy_meV": 22, "huang_rhys_factor": 74.4, "classical_barrier_to_nonradiative_capture_eV": 0.47, "emission_peak_if_radiative_eV": 1.75, "emission_width_at_300_K_eV": 0.71}}, "structure": {"cell": {"a": 6.71, "b": 4.248, "c": 8.47, "beta": 108.15}, "sites": [["K", "2e", 0.205, 0.25, 0.3818], ["K", "2e", 0.2098, 0.25, 0.966], ["O", "2e", 0.8135, 0.25, 0.8281], ["H", "2e", 0.6622, 0.25, 0.7887], ["Br", "2e", 0.6784, 0.25, 0.3]], "relaxed_in": "r²SCAN", "starting_structure": "a calculated one from the Materials Project"}, "ground_state": {"method": "r²SCAN", "program": "our DFT code", "energy_above_hull_meV_per_atom": 3, "magnetic_order": "none"}, "notes_on_the_results": {"notes": ["Aligned by the mean electrostatic potential, HSE06's valence-band top lies 0.74 eV below r²SCAN's, and its conduction-band bottom 0.17 eV above r²SCAN's, whose gap is 4.26 eV with the supercell's settings. Unless it is said below, a deep level stays put while those edges move, so its depth changes by that edge's shift.", "The formation energies and levels are from single points in our DFT code with r²SCAN, at the same k-point, on the structures that VASP relaxed: the perfect cell's and the defect's at charges of +1, 0 and −1. The elements' energies are our DFT code's too, as the chemical potentials are. The structures, the spins, the orbitals that decide which states count and the relaxation that follows a capture are VASP's. So are r²SCAN's own gap and band edges above, and the energy by which the perfect crystal traps a carrier, which therefore compares only roughly with the energies here.", "The level (+1/−1) takes more than one electron at once (negative U), and there the charge 0 lies 0.30 eV higher.", "At a charge of +1, it has 1 H at 1.00 Å, where O had 1 H at 0.96 Å, and lies 0.4 Å off the site. At a charge of −1, it has 4 K at 2.44 to 2.64 Å and 1 H at 2.87 Å, where O had 1 H at 0.96 Å and 2 K at 2.55 to 2.78 Å, and lies 1.0 Å off the site, and one H atom has moved 1.3 Å away from the defect's site.", "These energies put the crystal 3 meV per atom above its competing phases of other formulas, which is within the functional's error, so it is taken as level with them, which narrows the chemical potentials' range or fixes them.", "At a charge of −1 the defect can capture a hole from the valence-band top, which frees 3.39 eV. The atoms then move, by 9.8 amu^½ Å in mass-weighted distance, and give 1.64 eV to phonons, so the emission peaks at 1.75 eV. Of that relaxation, 0.43 eV is the correction for the cell's size, mostly for the ions' polarisation beyond it. The motion and its forces are only those within the cell. By the forces that set off that motion, the phonons' mean energy is 22 meV, and so the Huang–Rhys factor is 74. That makes the band 0.45 eV wide at half its height in the cold, and 0.71 eV at 300 K. The two states' parabolas cross 0.47 eV up, which is the classical barrier to capture without light. Any error in HSE06's gap passes into these energies. This capture is at the level (0/−1), 3.39 eV above the valence-band top and 1.79 eV below the conduction-band bottom. That isn't among the levels above, since the state at a charge of 0 misses being stable by 0.30 eV where it comes nearest. In that state, with one unpaired electron and 64% of the atoms' spin on one H, it has 1 H at 2.19 Å and 5 K at 2.56 to 2.79 Å, where O had 1 H at 0.96 Å and 5 K at 2.55 to 2.78 Å, and lies 0.3 Å off the site, and one H atom has moved 1.1 Å away from the defect's site. Stiff modes rule the phonons' mean energy, so the Huang–Rhys factor is a lower bound. The hole is taken from its band's edge, though by this method it first traps itself in this crystal, by 0.96 eV, which would lower the zero-phonon line by as much. In our tests in GaN, this method's emission peaks were 0.15 to 0.9 eV too low.", "Br₂, F₂, H₂ and O₂ are taken as no richer than at 1000 K and 1 bar, and all else is at 0 K. With the Fermi level less than 0.75 eV above the valence-band top its energy is below zero, so it would form until it had pushed the Fermi level back.", "Only the nearest neighbours are listed, so longer bonds may be left out. HSE06 often makes so wide a gap too narrow, by a few tenths of an eV or, in the widest, by over 2 eV, so levels may lie further from one edge or both than is given, and one just inside the true gap may be missed. The edges' error also passes into the formation energies of charged states, and of those with a shallow or localised carrier."]}, "run_times": {"this_property": ["Our DFT code, r²SCAN single point (10 atoms, 36 k-points): 10 s on 4 vCPUs (Intel Xeon).", "Our DFT code, HSE06 single point with band energies (10 atoms, 30 k-points, bands at 3 k-points): 43 s on 16 vCPUs (Intel Xeon).", "Our DFT code, r²SCAN single point with band energies (10 atoms, 96 k-points, bands at 4 k-points): 13 s on 4 vCPUs (Intel Xeon).", "Our DFT code, r²SCAN DFPT Γ-point phonons, permittivity and Born charges with their ground state (10 atoms, 36 k-points, further k-points of its own for the field's response): 19 s on 16 vCPUs (AMD EPYC).", "pydefect, finite-size charge corrections, 11 runs: 1 to 4 s each on 4 vCPUs (AMD EPYC), summing to 27 s.", "Our DFT code, r²SCAN single point, 4 runs (50 atoms, 1 k-point): from 16 s to 31 s (spin-polarised) on 4 vCPUs (Intel Xeon), summing to 90 s.", "Its runs, timed or not, include those on the perfect crystal, and any on an element, but not those behind its hull of competing phases."]}}